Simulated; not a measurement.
{"formula": "YNi3", "space_group": "R-3m", "property": "Raman spectrum", "method": {"name": "harmonic modes at Γ, from force constants by displacements in r²SCAN", "program": "The DFT code, with our own scripts for the modes and their symmetries", "known_error": "In our tests on 8 metals, half of 23 measured Raman lines were met within 2.1%, but three were 13 to 15% off."}, "notes": ["The lines' areas aren't calculated.", "Scattering by magnons is left out.", "The k-points can move a metal's low modes far: in our tests a denser mesh raised one by half in one metal, and made a large imaginary one real in another."], "caution": "Some of these results are doubtful; see the notes after them.", "structure": {"cell": {"a": 4.931, "c": 24.136}, "sites": [["Y", "3a", 0, 0, 0], ["Y", "6c", 0, 0, 0.1387], ["Ni", "3b", 0, 0, 0.5], ["Ni", "6c", 0, 0, 0.3332], ["Ni", "18h", 0.1662, 0.8338, 0.2522]], "relaxed_in": "r²SCAN", "starting_structure": "a measured one from the Crystallography Open Database"}, "values": {"lines_allowed_by_symmetry": 9, "strongest_line_cm-1": null, "strongest_line_percent_of_area": null, "strongest_line_efficiency_1e-9_per_cm_per_sr": null, "total_efficiency_1e-9_per_cm_per_sr": null, "lines": [{"frequency_cm-1": 107, "symmetry": "Eg", "kinetic_energy_and_motion": "Ni 90%"}, {"frequency_cm-1": 114, "symmetry": "Eg", "kinetic_energy_and_motion": "Ni 99%"}, {"frequency_cm-1": 158, "symmetry": "A1g", "kinetic_energy_and_motion": "Y 90%"}, {"frequency_cm-1": 182, "symmetry": "Eg", "kinetic_energy_and_motion": "Y 71%, Ni 29%"}, {"frequency_cm-1": 193, "symmetry": "A1g", "kinetic_energy_and_motion": "Ni 92%"}, {"frequency_cm-1": 215, "symmetry": "Eg", "kinetic_energy_and_motion": "Ni 96%"}, {"frequency_cm-1": 215, "symmetry": "A1g", "kinetic_energy_and_motion": "Ni 99%"}, {"frequency_cm-1": 236, "symmetry": "Eg", "kinetic_energy_and_motion": "Ni 86%"}, {"frequency_cm-1": 302, "symmetry": "A1g", "kinetic_energy_and_motion": "Ni 100%"}], "optical_modes_by_where_symmetry_allows_them": {"Raman": "4A1g + 5Eg", "infrared": "5A2u + 6Eu", "neither Raman nor infrared": "A1u + A2g"}}, "ground_state": {"method": "r²SCAN", "program": "dft", "energy_above_hull_meV_per_atom": 0, "magnetic_order": "ferromagnetic"}, "notes_on_the_results": {"notes": ["In r²SCAN the crystal has no gap, so any laser would be in resonance.", "A separate calculation of its harmonic spectrum, by frozen waves, found no imaginary mode at its own wavevectors.", "The remaining notes are on the crystal's structure and ground state.", "DFT often gives a metal weak moments that the real one lacks, so this one's may not be real."]}, "run_times": {"this_property": ["r²SCAN finite-difference Γ-point phonons with their ground state (12 atoms, 500 k-points, spin-polarised): 12 min on 16 vCPUs (AMD EPYC)."]}}